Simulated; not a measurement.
{"formula": "LiCrV(P2O7)2", "space_group": "P1", "property": "effective masses", "method": {"name": "r²SCAN+U without spin–orbit coupling or phonons, as the bare bands' conductivity masses, averaged over each edge's carriers at 300 K", "program": "The DFT code and BoltzTraP2 26.3.1"}, "notes": ["A carrier's mass is the harmonic mean over directions.", "The distance to the next band is the least at one k-point, among the states within 0.1 eV of the edge.", "A density-of-states mass is that of one band with both spins which would hold as many carriers.", "The moments are held in their order, which a real crystal may have lost at 300 K. Another order, even of nearly the same energy, can halve or double a heavy mass.", "Values are capped at 50 mₑ. A heavier mass is only rough, and the interpolation's noise can make it far too light.", "These masses can depend strongly on the U, and with the same U two codes differed by a quarter in one of our tests. Real carriers in such a crystal may hop as small polarons, which are left out.", "Coordinates of k are in the reciprocal axes of the conventional cell.", "The remaining notes are on the crystal's structure and ground state.", "In our tests on oxides, the gap in r²SCAN with a U missed measured ones by 0.5 eV on average, and was about as often too wide as too narrow.", "r²SCAN+U can choose the wrong magnetic order, or give one to a crystal that really has none."], "caution": "Some of these results are doubtful; see the notes after them.", "values": {"electron_mass_mₑ": 4.9, "electron_masses_by_direction_mₑ": {"along a": 1.6, "at 6° from the normal to the ab plane": "over 50", "at 7° from the normal to the ac plane": "over 50"}, "electron_density_of_states_mass_mₑ": 6.5, "effective_density_of_conduction_states_at_300_K_per_cm3": 4.2e+20, "conduction_bottom_at": "zone-boundary point k = (0, 0.5, 0)", "distance_to_the_next_conduction_band_of_its_spin_eV": 0.14, "distance_to_the_conduction_bottom_of_the_other_spin_eV": 0.88, "hole_mass_mₑ": 6.9, "hole_masses_by_direction_mₑ": {"along a": 2.6, "at 21° from [01−1]": 28, "at 22° from the normal to the ac plane": "over 50"}, "hole_density_of_states_mass_mₑ": 6.8, "effective_density_of_valence_states_at_300_K_per_cm3": 4.4e+20, "valence_top_at": "zone-boundary point k = (−0.5, 0.5, 0.5)", "distance_to_the_next_valence_band_of_its_spin_eV": 0.05, "distance_to_the_valence_top_of_the_other_spin_eV": 0.82}, "structure": {"cell": {"a": 4.809, "b": 6.925, "c": 7.928, "alpha": 90.1, "beta": 90.53, "gamma": 107.9}, "sites": [["Li", "1a", -0.001, 0.0003, -0.0019], ["Cr", "1a", 0.6171, 0.5942, 0.8636], ["V", "1a", 0.0406, 0.0476, 0.3736], ["P", "1a", 0.0609, 0.4156, 0.0898], ["P", "1a", 0.2309, 0.8362, 0.6841], ["P", "1a", 0.4332, 0.8053, 0.1887], ["P", "1a", 0.6168, 0.2328, 0.5895], ["O", "1a", 0.0981, 0.8417, 0.5084], ["O", "1a", 0.216, 0.9276, 0.187], ["O", "1a", 0.2461, 0.3997, 0.9394], ["O", "1a", 0.2573, 0.5749, 0.2247], ["O", "1a", 0.4078, 0.693, 0.6881], ["O", "1a", 0.4245, 0.2235, 0.4336], ["O", "1a", 0.4442, 0.063, 0.7197], ["O", "1a", 0.5765, 0.8149, 0.0173], ["O", "1a", 0.6538, 0.868, 0.3311], ["O", "1a", 0.7066, 0.4263, 0.6871], ["O", "1a", 0.8005, 0.483, 0.0471], ["O", "1a", 0.8907, 0.1769, 0.538], ["O", "1a", 0.9738, 0.213, 0.1839], ["O", "1a", 1.0005, 0.8101, 0.8194]], "relaxed_in": "r²SCAN+U (U = 1 eV on Cr and 1 eV on V)", "starting_structure": "a calculated one from the Alexandria database"}, "ground_state": {"method": "r²SCAN+U", "program": "dft", "energy_above_hull_meV_per_atom": 7, "magnetic_order": "ferromagnetic", "kind_of_order_is_decided_in_this_method": false}, "notes_on_the_results": {"notes": ["Electrons, whose edge lies at the zone-boundary point k = (0, 0.5, 0): 1.64 mₑ along a, 240 at 6° from the normal to the ab plane and 1000 at 7° from the normal to the ac plane, with a harmonic mean of 4.87. Their density-of-states mass, that of one band with both spins which would hold as many carriers as all their valleys do, is 6.51 mₑ. At the edge's own wavevector, the next band of its spin lies 0.24 eV higher. Among the states within 0.1 eV of the edge, that vertical distance falls to about 0.14 eV. The other spin's edge lies about 0.88 eV higher.", "Holes, whose edge lies at the zone-boundary point k = (−0.5, 0.5, 0.5): 2.56 mₑ along a, 28.4 at 21° from [01−1] and 120 at 22° from the normal to the ac plane, with a harmonic mean of 6.91. Their density-of-states mass, that of one band with both spins which would hold as many carriers as all their valleys do, is 6.77 mₑ. At the edge's own wavevector, the next band of its spin lies 0.25 eV lower. Among the states within 0.1 eV of the edge, that vertical distance falls to about 0.05 eV. The other spin's edge lies about 0.82 eV lower.", "The gap of these bands, 1.16 eV, is well under HSE06's, 2.59, but HSE06 can overstate the gaps of such compounds, so either may be the nearer.", "The remaining notes are on the crystal's structure and ground state.", "The magnetic order is undecided, since the lowest states are too close to rank with confidence."], "on_the_method": {"known_error": "We have no test on magnets or on bands as narrow as its electrons' and holes', whose masses depend strongly on the functional and the U, and whose real carriers often hop as small polarons."}}, "run_times": {"this_property": ["r²SCAN+U single point with band energies, 6 runs (21 atoms, 192 k-points, spin-polarised): from 64 s (bands at 1 k-point) to 2.2 min (bands at 268 k-points) on 16 vCPUs (Intel Xeon), summing to 11 min.", "BoltzTraP2, band interpolation and Boltzmann transport (21 atoms, 5 bands, 641 irreducible k-points): 9 s on 4 vCPUs (Intel Xeon).", "Together these used 2.9 vCPU-hours."]}}